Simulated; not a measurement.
{"formula": "K5Y2Si4O13F", "space_group": "P2_1/m", "property": "point defect", "of": {"defect": "Cl on O's site", "site": ["O", "2e", 0.7195, 0.25, 0.4921]}, "method": {"name": "HSE06 supercell at one k-point, with the atoms held where r²SCAN left them after a search in PBEsol, and corrected for its size", "program": "VASP 6.6.1, with our DFT code for the band gap and the permittivities, and pydefect 0.10.1 for the correction"}, "notes": ["Only the nearest neighbours are listed, so longer bonds may be left out.", "The remaining notes are on the crystal's structure and ground state.", "The gap in r²SCAN is typically 20 to 30% too narrow, by our tests."], "caution": "Some of these results are doubtful; see the notes after them.", "values": {"host_band_gap_eV": 6.17, "stable_charges": [1, -1], "transition_levels": [{"charges": "+1/-1", "above_valence_band_eV": 4.77, "below_conduction_band_eV": 1.4}]}, "structure": {"cell": {"a": 7.145, "b": 5.779, "c": 17.972, "beta": 92.45}, "sites": [["K", "2e", 0.0246, 0.25, 0.2502], ["K", "2e", 0.2932, 0.25, 0.6838], ["K", "2e", 0.2984, 0.25, 0.4949], ["K", "2e", 0.6284, 0.25, 0.8049], ["K", "2e", 0.7687, 0.25, 0.0107], ["Y", "2e", 0.0944, 0.25, 0.8691], ["Y", "2e", 0.8303, 0.25, 0.6099], ["Si", "2e", 0.2129, 0.25, 0.0766], ["Si", "2e", 0.4615, 0.25, 0.3261], ["Si", "2e", 0.5836, 0.25, 0.168], ["Si", "2e", 0.8362, 0.25, 0.4166], ["O", "2e", 0.1806, 0.25, 0.9865], ["O", "2e", 0.431, 0.25, 0.2343], ["O", "2e", 0.446, 0.25, 0.0917], ["O", "2e", 0.6891, 0.25, 0.3413], ["O", "2e", 0.7195, 0.25, 0.4921], ["O", "4f", 0.0441, 0.5161, 0.5929], ["O", "4f", 0.1268, 0.0179, 0.1126], ["O", "4f", 0.2931, 0.5173, 0.8283], ["O", "4f", 0.3739, 0.0146, 0.3558], ["F", "2e", 0.9592, 0.25, 0.742]], "relaxed_in": "r²SCAN", "starting_structure": "a calculated one from the Materials Project"}, "ground_state": {"method": "r²SCAN", "program": "our DFT code", "energy_above_hull_meV_per_atom": 0, "magnetic_order": "none"}, "notes_on_the_results": {"notes": ["Charges from +1 to −1 were calculated, in a supercell of 100 atoms whose images lie 9.2 Å apart. There, at one mean-value k-point, away from Γ, VASP relaxed 13 defect structures with PBEsol, and then, with r²SCAN, the best at each charge that the defect held. A relaxation stops, often at its first step in the second functional, once it is predicted to gain under 4 meV more in the first or 8 meV in the second, and that gain is counted. One that runs out of steps may have up to 50 meV left. The size correction (after Kumagai and Oba) uses a static permittivity of 8.1 to 11.4 by axis. Of three sites it is on the one that is lowest at a charge of +1, by 0.56 and 1.92 eV in PBEsol. Its other charges were started only there, and on another site its levels may differ. Of the nine sites that O has, only three were calculated.", "VASP then ran HSE06 on three of the defect's structures and on the perfect cell, with the atoms held. Those are the states that were stable in r²SCAN or might become so, and the hybrid hasn't tested any other charge. The valence-band top is the perfect cell's highest level, moved by r²SCAN's step from its k-point to the true top, and the gap of 6.2 eV is HSE06's by our DFT code.", "As the Fermi level rises through the gap, the defect's charge goes from +1 to −1. (+1/−1) lies 4.77 eV above the valence-band top and 1.40 eV below the conduction-band bottom. It takes more than one electron at once (negative U), and there the charge 0 lies 0.43 eV higher.", "Counting from the valence-band top, the study from r²SCAN's energies, in the same gap, has (+1/−1) at 4.72 eV.", "At a charge of +1, it has 1 Si at 2.14 Å, 1 Y at 2.78 Å and 3 K at 2.97 to 3.05 Å, where O had 1 Si at 1.62 Å, 1 Y at 2.23 Å and 3 K at 2.90 to 3.01 Å, and lies 0.4 Å off the site. At a charge of −1, it has 1 Y at 2.64 Å, 4 K at 2.65 to 3.29 Å, 2 O at 2.93 to 3.07 Å and 1 Si at 3.22 Å, where O had 1 Si at 1.62 Å, 1 Y at 2.23 Å, 2 K at 2.90 Å and 1 O at 3.23 Å, and lies 1.7 Å off the site, and one K atom has moved 0.9 Å away from the defect's site.", "HSE06 often makes so wide a gap too narrow, by a few tenths of an eV or, in the widest, by over 2 eV, so levels may lie further from one edge or both than is given, and one just inside the true gap may be missed."], "on_the_method": {"known_error": "Twenty donors' levels were 0.13 eV from measured ones on average, but the eight deeper than 0.1 eV were 0.3 off and the worst 1.2."}}, "run_times": {"this_property": ["Our DFT code, r²SCAN single point (50 atoms, 12 k-points): 25 s on 4 vCPUs (AMD EPYC).", "Our DFT code, HSE06 single point (50 atoms, 8 k-points): 61 s on 32 vCPUs (AMD EPYC).", "Our DFT code, r²SCAN single point with band energies (50 atoms, 24 k-points, bands at 4 k-points): 12 s on 16 vCPUs (AMD EPYC).", "Our DFT code, r²SCAN DFPT Γ-point phonons, permittivity and Born charges with their ground state (50 atoms, 12 k-points, further k-points of its own for the field's response): 2.6 min on 16 vCPUs (AMD EPYC).", "pydefect, finite-size charge corrections, 14 runs: 2 to 3 s each on 4 vCPUs, summing to 31 s.", "Its runs, timed or not, include those on the perfect crystal, and the semilocal search for the defect's structures."]}}